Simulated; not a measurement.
{"film": "Ru", "face": "Ru(0001)", "precursor": "Ru(CO)5", "co_reactants": ["HCHO"], "about": "A calculated cycle of thermal atomic layer deposition (ALD), in growth on one face of the film itself, so it says nothing of nucleation on another material. Its values are calculated, and use a measurement only where they say so. The precursor and the process may never have been tried, and volatility wasn't calculated. * marks an adsorbed species, (g) a gas and (s) a solid. Formulas show which atoms are joined, and no multiple bonds.", "caveat": "In rev-vdW-DF2's tests of this slab with Cl, CO and an adatom, a finer k-mesh than the energies' moved an energy of adsorption by up to 0.01 eV (0.5%), a wider cell (where the site was the same) by 0.01 eV (0.6%), and more held layers by 0.07 eV (3.3%), where the percentages are of those energies' mean size.", "series": ["Thermal ALD on Ru(0001) with HCHO, in which the metal's precursor changes", "Thermal ALD on Ru(0001) from Ru(CO)5, in which the co-reactant changes", "Thermal ALD from Ru(CO)5 and HCHO, in which the film or its face changes"], "conditions": "Ru(CO)5 at 10 Pa for 2 s, then HCHO at 100 Pa for 10 s, each followed by 5 s in vacuum.", "method": {"slab": "The slab was cut from the crystal at rev-vdW-DF2's lattice (a = 2.711, c = 4.276 Å), and is 6.4 Å thick, with its lowest 50% of atoms held.", "dft": "Plane-wave PAW DFT in our DFT code. Each adsorbed fragment and each step was calculated alone on a slab about 11 to 14 Å wide. Learned potentials proposed poses and paths, and rev-vdW-DF2 gave the structures and the adsorbates' harmonic vibrations. r²SCAN+rVV10, optB88-vdW and RPBE are single points on those. optB88-vdW is close kin to rev-vdW-DF2, so their agreement shows little. RPBE has no dispersion, and can leave a molecule unbound on those structures, which acts as a false barrier to its landing, so its kinetics means little for bulky precursors.", "network": "The steps were listed by rule: the loss of each ligand, the scissions of small fragments, chosen transfers of H and of ligands, and the ways to volatile products. A step outside that list may be faster. A metal complex or silane that any of our cycles doses is taken only in the pose in which it lands, even where a step makes it on the face. Some have a form that is lower by 0.2 to about 2 eV, so such a step can be far too slow. No step here joins C* to C2*, which can matter. ", "rates": "Harmonic transition-state theory, on the adsorbates' own modes less a saddle's lowest, with those under 50 cm⁻¹ raised to that, and ideal gases with their full entropy. There's no tunnelling, and equivalent paths count once. Diffusion and a molecule's landing in its adsorbed state are assumed to have no barrier. An atom joins or leaves a solid, with no barrier, as a bare adatom. On a flat face a lone one usually lies well above the solid, so the last ligand may leave more easily at a real step or island. A metal atom can also do so with one of the face's O, as at a kink, and in a further run with one halogen. Either can give etching, which may or may not be real. Where DFT's layers of a compound film's own elements, or of Al or Zn, gather into islands, atoms also pass straight between those and the solids, which can speed etching as well as growth, though a step's values are a lone adatom's. Other atoms first have to leave theirs.", "simulation": "Our own mean-field rate equations, with 15 sites a nm² and nothing fitted to measurements, ran from the clean face for up to 100 cycles. Residues can go on building up for thousands, so even a growth that isn't marked as still changing may later fall, or stop. By-products never return, one with a metal, Si or B but no C or H leaves no faster than its vapour pressure in that functional allows (where it isn't also a reactant, and the calculated solids and 100 Pa of O2 can make it up; RPBE's is often many powers of ten above the others', and can give false etching), and the face keeps its structure. In a cycle, residues stay on top and block the face, and a solid that their chemical potentials favour is only noted. The precursor was also run by itself, on the steps that all its cycles on this face share, and once more with its metal's carbides, nitrides, oxides and phosphides free to grow and one atomic layer of the film within reach. Any carbon of its own can also become graphite, with no barrier, in a third such run, and in no other. In those three its own O, and its N except on a nitride, are crowded as its other fragments are. No other solid has a surface of its own, so the model can miss the growth of an oxide that ends a real window. The cycles ended sooner only where they repeated exactly, or were very slow to integrate. Any others are marked as still changing if their deposit varied by over 5% plus 0.005 atoms a nm² in the last 30, unless they swing. A swing's mean can depend on the time steps. Bare foreign adatoms that are under 1e-20 a site name no solid, unless the face also holds islands of them, or bare carbon chains.", "crowding": "A fragment's binding weakens as in DFT's layers of it, or of one with the same two or more atoms other than H, and steeply beyond the densest, which a small cell can make too sharp for a large ligand. Any other, and NH3, is raised by the layer's spreading pressure times its van der Waals footprint, and if it's volatile by at most its binding. Any attraction in DFT's layers is left out, unless single atoms gather into islands. A gas with a calculated vapour pressure counts as volatile above 1e-4 Pa, a sharp switch that can itself start or stop the growth. Only this cycle's own layers lend their curves, so another cycle on this face may crowd the same fragment differently. A molecule that may lie on top of the layer takes almost no room, so one that evaporates slowly can pile up past a layer. A metal complex's saddle is raised as its reactants are, and any other by the mean of its two sides. There are no hydrogen bonds between unlike species, so NH3 and H2O are hindered too much. In 5678 of our rev-vdW-DF2 calculations of a fragment or a saddle in a layer of another, made after this rule was chosen, the mean rise was 0.52 eV, and 0.80 eV by this rule, whose mean error was 0.50 eV (77% of the rises' mean size). 40% of those layers were of O, CO, Cl or F, and 75% on pure metals. A full layer can jam, since a step's products need their whole size in it, which can give a false lack of growth. Growth can be very sensitive to those sizes: making one residue 7% smaller cut one cycle's a hundredfold, and giving fragments that differ only in H their own sizes, in place of one, moved some onsets by over 200 K, in several functionals alike. The model also assumes that H crowds only H, that bare metal atoms crowd only each other, that a co-reactant's own O, N, halogen, Si, B, Al or Zn species crowd only each other (but for O beside a halide or oxide precursor), and that all the rest crowd each other. In DFT's layers those groups do crowd each other. The assumption stands in for a real layer's defects and for reactions on top of it, so the groups' amounts can add up to more than a real face holds. One further run has a single group."}, "checks_against_measurements": ["This model missed our pass mark against published processes (70% of each outcome right, and temperatures within 50 K, better than guessing their median and 75% in order). So did an earlier version, whose cases guided its changes. It ran at its own doses, on flat faces, and is fitted to no case, but wasn't built blind to any. Growth counted, self-limited or not, at any temperature that the paper tried, unless one foreign solid stayed favoured. The figures are rev-vdW-DF2's. Its new cases are too few for a pass. Of 6 processes that grew the metal, it grew it in 3, but all of those are just old cases with one more dose. In 6 that grew an oxide or a nitride, it grew no metal, but nothing else either. For 7 precursors, its temperatures of decomposition were a mean 219 K from the published ones (42% of the absolute temperature; +162 K with its sign), or 120 K (23%; +40 K) if their carbon can become graphite, against 85 K for guessing their median. Many of the published ones are only upper bounds, and one is disputed. On the old cases, which are no test of the changes, it grew the metal in 19 of the 24 that did (RPBE in 4, and rev-vdW-DF2 in 2 if every adsorbate crowds every other), and wrongly in 3 of the 11 that didn't. It was off by 78 K (16%; +58 K) in 18 lowest reported temperatures of growth, against 47 K for guessing, and by 267 K (50%; +255 K) in 8 of decomposition, or 126 K (24%; +37 K) with graphite, against 86 K. Temperatures outside 50 to 650 °C count as those ends, and without graphite 9 of the 15 precursors didn't decompose below 650 °C. Most of the processes that grew the metal burn the ligands of Ru, Rh or Ir, and none confirms the model's growth from a chloride, or of a silicide or an aluminide.", "Against the tabulated enthalpies of 26 whole reactions of 12 precursors (halides, carbonyls and RuO₄), for each molecule of precursor, the mean absolute error was 1.57 eV (47% of the mean size) in rev-vdW-DF2, 1.59 (47%) in r²SCAN+rVV10, 1.94 (57%) in optB88-vdW and 1.76 (52%) in RPBE. Every one was too far uphill in every method, so the methods' spread doesn't show this error. VASP repeated three of them in all but RPBE, and was a further 0.05 to 0.36 eV uphill (2% to 13% of the error). In rev-vdW-DF2, 93 differences between them of over 0.3 eV (5.1 on average) were 15% off, and 95% had the right sign. So rev-vdW-DF2 missed our pass mark (0.5 eV and 15%). For 3 that burn two precursors' ligands, the mean absolute error was 5.53 eV (8.9% of the mean size) in rev-vdW-DF2, 4.46 (7.1%) in r²SCAN+rVV10, 5.67 (9.1%) in optB88-vdW and 4.88 (7.8%) in RPBE. So rev-vdW-DF2 missed our pass mark (the same).", "Against 15 barriers of small molecules on Ru, Rh, Ir and NiAl, derived from measurements (three are those of functionals that match molecular beams, one of them RPBE), the mean absolute error was 0.41 eV (46% of the mean size) in rev-vdW-DF2, 0.50 (55%) in r²SCAN+rVV10, 0.35 (39%) in optB88-vdW and 0.16 (18%) in RPBE. On average rev-vdW-DF2 put the 7 from the gas 0.56 eV (77%) too low, the 5 splittings on the surface 0.29 eV (31%) too low and the 3 recombinations 0.28 eV (22%) too high. In rev-vdW-DF2, 29 differences between them of over 0.2 eV (0.87 on average) were 58% off, and 86% had the right sign. So rev-vdW-DF2 missed our pass mark (0.2 eV and 25%, with differences under 50% off and 85% right in sign). RPBE met it. Trends between faces are barely tested. No measured case had a halogen, a precursor or a large ligand, or was on Mo or a silicide.", "Against 9 binding energies of H, O and small molecules on Ru, Rh and Ir, derived from measurements, the mean absolute error was 0.33 eV (29% of the mean size) in rev-vdW-DF2, 0.49 (43%) in r²SCAN+rVV10, 0.33 (29%) in optB88-vdW and 0.29 (25%) in RPBE. In rev-vdW-DF2, all of them were too strong. RPBE's error is mostly that of NH₃ and two alkanes, which it binds too weakly or not at all. In rev-vdW-DF2, 7 differences between them of over 0.2 eV (0.61 on average) were 25% off, and 100% had the right sign. So rev-vdW-DF2 missed our pass mark (0.2 eV and 25%, with differences under 50% off and 85% right in sign). Trends between faces are barely tested. No measured case had a halogen, a precursor or a large ligand, or was on Mo or a compound."], "this_network": {"fragments": 38, "steps": {"with a saddle": 56, "with no saddle on their lowest proposed path": 2, "with an estimated top": 1}, "layers": 10}, "how_steps_are_given": "Each functional's list is the reaction energy and the barrier (electronic, in eV), and log10 of the rate constant per second at 200, 300 and 400 °C. All are for the bare face, and count from reactants that lie apart, so crowding changes them. A rate is the constant times each reactant's coverage, and a landing's is for one site at its dose's pressure. The bonds and the prefactor are rev-vdW-DF2's, and the prefactor goes with the electronic barrier at 300 °C. The lists of fastest steps rank only scissions, chosen transfers and desorption, and not additions or most other reverse steps, which may be faster.", "cycle": {"simulation": "rev-vdW-DF2's at 75 °C", "outcome": "unlimited growth, with solid C favoured", "its last cycle's balance for each Ru atom, to two figures, without traces but with side reactions, which an endless supply of gas can make huge": "Ru(CO)5(g) + 1500 HCHO(g) → Ru(s) + 1500 CO(g) + 1500 H2(g)", "route": "One closed route along that cycle's net flows, for one unit of Ru. Others run beside it, so its net reaction needn't be the balance. On balance this route takes up no HCHO.", "net": {"reaction": "Ru(CO)5(g) → Ru(s) + 5 CO(g)", "electronic energy, and free energy at 200, 300 and 400 °C with each gas at 1 bar, in eV": {"rev-vdW-DF2": [3.42, 0.5, -0.06, -0.6], "r²SCAN+rVV10": [3.63, 0.71, 0.15, -0.39], "optB88-vdW": [3.33, 0.4, -0.15, -0.7], "RPBE": [3.18, 0.25, -0.3, -0.85]}, "agreement": "The functionals disagree on the sign at 300 °C, where they differ by up to 0.45 eV, or 273% of its mean size.", "by_other_methods": {"about": "Enthalpy at 298 K, partly from measurement. The gases and the solid's free atoms are in each method, in Gaussians, with rev-vdW-DF2's vibrations. The atoms condense by their elements' measured enthalpies of sublimation (CRC Handbook, 2000), and a compound forms from its elements in rev-vdW-DF2. It has no spin–orbit coupling, whose lowering of a heavy atom would put deposition further downhill. No rate or simulation uses it. Against the tabulated enthalpies of 12 reductions of gaseous halides and oxides by H₂, the mean absolute error was 0.46 eV (20% of the mean size) in ωB97M-V, 0.55 (23%) in ωB97M(2) and 0.35 (15%) in CCSD(T). So ωB97M-V missed our pass mark (0.5 eV and 15%). On the 26 reactions by which the slabs' methods were checked, the mean absolute error was 0.72 eV (21% of the mean size) in ωB97M-V, 0.85 (25%) in ωB97M(2) and 0.32 (9.4%) in CCSD(T). On the 3 that burn ligands, the mean absolute error was 1.68 eV (2.7% of the mean size) in ωB97M-V, 1.68 (2.7%) in ωB97M(2) and 0.32 (2.1%) in CCSD(T) (on the 1 that gave a value). No scored case had Rh or Ir.", "enthalpy_at_25_°C_eV": {"CCSD(T)": 1.84, "ωB97M-V": 1.41, "ωB97M(2)": 2.31}}}, "doses": [{"dose": "Ru(CO)5", "sum": "Ru(CO)5(g) → Ru(s) + 5 CO(g)", "steps": [{"step": "Ru(CO)5(g) → Ru(CO)5*", "rev-vdW-DF2": [-4.55, 0.0, 3.7, 3.7, 3.6], "r²SCAN+rVV10": [-5.32, 0.0, 3.7, 3.7, 3.6], "optB88-vdW": [-4.32, 0.0, 3.7, 3.7, 3.6], "RPBE": [-2.15, 0.0, 3.7, 3.7, 3.6]}, {"step": "Ru(CO)5* → Ru(CO)4* + CO*, with no saddle by assumption", "note": "Many starts of Ru(CO)5* fell apart as they relaxed on the learned potential PET-MAD, so the simulation lets it split and rejoin with no saddle, beside any path that has one. DFT didn't test that.", "reaction_energy_eV": {"rev-vdW-DF2": -0.22, "r²SCAN+rVV10": -0.18, "optB88-vdW": -0.19, "RPBE": -0.45}}, {"step": "Ru(CO)4* → Ru(CO)3* + CO*", "rev-vdW-DF2": [-0.49, 0.24, 11.0, 11.5, 11.9], "r²SCAN+rVV10": [-0.46, 0.36, 9.8, 10.5, 11.0], "optB88-vdW": [-0.59, 0.1, 12.5, 12.8, 12.9], "RPBE": [-0.72, 0.0, 13.0, 13.1, 13.1], "bonds_at_the_saddle": "Ru–O 2.75 Å", "log10_prefactor": 13.6}, {"step": "Ru(CO)3* → Ru(CO)2* + CO*", "note": "Its top isn't a converged saddle, but is held where a learned potential's was.", "rev-vdW-DF2": [-0.11, 0.21, 11.0, 11.3, 11.6], "r²SCAN+rVV10": [-0.18, 0.24, 10.7, 11.1, 11.4], "optB88-vdW": [-0.08, 0.23, 10.8, 11.2, 11.5], "RPBE": [-0.05, 0.26, 10.4, 10.9, 11.2], "log10_prefactor": 13.2}, {"step": "Ru(CO)2* → Ru(CO)* + CO*", "rev-vdW-DF2": [0.18, 0.41, 9.1, 9.9, 10.5], "r²SCAN+rVV10": [0.25, 0.51, 8.0, 9.0, 9.7], "optB88-vdW": [0.07, 0.33, 10.0, 10.6, 11.1], "RPBE": [-0.23, 0.13, 12.1, 12.4, 12.6], "bonds_at_the_saddle": "Ru–O 3.27 Å", "log10_prefactor": 13.5}, {"step": "Ru(CO)* → Ru* + CO*", "rev-vdW-DF2": [-0.19, 0.27, 10.0, 10.5, 10.9], "r²SCAN+rVV10": [-0.21, 0.27, 9.9, 10.5, 10.8], "optB88-vdW": [-0.22, 0.26, 10.1, 10.5, 10.9], "RPBE": [-0.22, 0.31, 9.6, 10.2, 10.6], "bonds_at_the_saddle": "Ru–C 2.84 Å", "log10_prefactor": 12.9}, {"step": "CO* → CO(g)", "times": "5", "rev-vdW-DF2": [2.03, 2.03, -5.3, -1.7, 0.8], "r²SCAN+rVV10": [2.22, 2.22, -7.3, -3.4, -0.6], "optB88-vdW": [1.99, 1.99, -4.8, -1.3, 1.1], "RPBE": [1.65, 1.65, -1.2, 1.7, 3.7], "log10_prefactor": 16.2}, {"step": "Ru* → Ru(s)", "reaction_energy_eV": {"rev-vdW-DF2": -1.34, "r²SCAN+rVV10": -1.37, "optB88-vdW": -1.26, "RPBE": -1.24}}]}]}, "competing_reactions": {"fastest_steps_of_each_reactant_and_ligand": {"Ru(CO)5*": [{"step": "Ru(CO)5* → Ru(CO)4* + CO*", "rev-vdW-DF2": [-0.22, 0.04, 12.5, 12.6, 12.6], "r²SCAN+rVV10": [-0.18, 0.08, 12.0, 12.2, 12.3], "optB88-vdW": [-0.19, 0.01, 12.8, 12.8, 12.8], "RPBE": [-0.45, 0.0, 13.0, 13.1, 13.1], "bonds_at_the_saddle": "Ru–O 2.89 Å", "log10_prefactor": 12.9}, {"step": "Ru(CO)5* → Ru(CO)5(g)", "rev-vdW-DF2": [4.55, 4.55, -28.8, -20.4, -14.5], "r²SCAN+rVV10": [5.32, 5.32, -37.0, -27.1, -20.2], "optB88-vdW": [4.32, 4.32, -26.4, -18.4, -12.8], "RPBE": [2.15, 2.15, -3.3, 0.7, 3.5], "log10_prefactor": 19.6}], "HCHO*": [{"step": "HCHO* → HCO* + H*", "rev-vdW-DF2": [-0.42, 0.13, 13.0, 13.1, 13.1], "r²SCAN+rVV10": [-0.5, 0.1, 13.0, 13.1, 13.1], "optB88-vdW": [-0.33, 0.21, 12.5, 12.7, 12.8], "RPBE": [-0.37, 0.14, 13.0, 13.1, 13.1], "bonds_at_the_saddle": "C–H 1.52 Å", "log10_prefactor": 14.2}, {"step": "HCHO* → CH2* + O*", "rev-vdW-DF2": [-1.17, 0.83, 5.0, 6.5, 7.6], "r²SCAN+rVV10": [-1.35, 0.89, 4.5, 6.0, 7.2], "optB88-vdW": [-1.08, 0.82, 5.2, 6.7, 7.7], "RPBE": [-1.02, 0.85, 4.9, 6.4, 7.5], "bonds_at_the_saddle": "C–O 2.03 Å", "log10_prefactor": 13.8}, {"step": "HCHO* → HCHO(g)", "rev-vdW-DF2": [1.39, 1.39, 3.1, 5.5, 7.2], "r²SCAN+rVV10": [1.61, 1.61, 0.8, 3.6, 5.6], "optB88-vdW": [1.36, 1.36, 3.5, 5.8, 7.4], "RPBE": [0.59, 0.59, 11.7, 12.6, 13.1], "log10_prefactor": 17.8}], "CO*": [{"step": "CO* → CO(g)", "values": "as above"}, {"step": "CO* → C* + O*", "rev-vdW-DF2": [-0.25, 2.03, -8.7, -5.1, -2.5], "r²SCAN+rVV10": [-0.44, 2.07, -9.1, -5.4, -2.8], "optB88-vdW": [-0.18, 2.13, -9.8, -5.9, -3.2], "RPBE": [0.21, 2.42, -12.9, -8.5, -5.4], "bonds_at_the_saddle": "C–O 1.77 Å", "log10_prefactor": 12.8}]}, "the_precursor_alone": {"about": "One dose and purge of the precursor on the clean face at 400 °C, in rev-vdW-DF2's simulation.", "gases_given_off_less_taken_up_per_nm2": {"CO(g)": 650000, "Ru(CO)5(g)": -130000}, "left_on_each_nm2": {}, "one_of_its_routes": "Ru(CO)5(g) → Ru(s) + 5 CO(g)", "steps": [{"step": "Ru(CO)5(g) → Ru(CO)5*", "values": "as above"}, {"step": "Ru(CO)5* → Ru(CO)4* + CO*, with no saddle by assumption", "values": "as above"}, {"step": "Ru(CO)4* → Ru(CO)3* + CO*", "values": "as above"}, {"step": "Ru(CO)3* → Ru(CO)2* + CO*", "values": "as above"}, {"step": "Ru(CO)2* → Ru(CO)* + CO*", "values": "as above"}, {"step": "Ru(CO)* → Ru* + CO*", "values": "as above"}, {"step": "CO* → CO(g)", "times": "5", "values": "as above"}, {"step": "Ru* → Ru(s)", "values": "as above"}]}, "by_thermodynamics": {"about": "Each reactant's most favourable overall reaction by itself or with the film, whatever its rate, among the calculated solids and this network's gases, by rev-vdW-DF2's free energy at 300 °C.", "Ru(CO)5": {"reaction": "Ru(CO)5(g) → Ru(s) + 5/2 C(s) + 5/2 CO2(g)", "electronic energy, and free energy at 200, 300 and 400 °C with each gas at 1 bar, in eV": {"rev-vdW-DF2": [-2.92, -3.33, -3.42, -3.5], "r²SCAN+rVV10": [-3.01, -3.42, -3.51, -3.6], "optB88-vdW": [-2.74, -3.15, -3.24, -3.33], "RPBE": [-2.17, -2.57, -2.67, -2.75]}, "agreement": "The functionals agree on the sign at 300 °C, where they differ by up to 0.84 eV, or 26% of its mean size."}, "HCHO": {"reaction": "HCHO(g) → 1/2 CO2(g) + 1/2 CH4(g)", "electronic energy, and free energy at 200, 300 and 400 °C with each gas at 1 bar, in eV": {"rev-vdW-DF2": [-1.35, -1.21, -1.19, -1.17], "r²SCAN+rVV10": [-1.45, -1.31, -1.29, -1.28], "optB88-vdW": [-1.33, -1.19, -1.17, -1.15], "RPBE": [-1.36, -1.22, -1.21, -1.19]}, "agreement": "The functionals agree on the sign at 300 °C, where they differ by up to 0.12 eV, or 10% of its mean size."}}, "decomposition_in_the_gas": {"method": "Single points in Gaussian bases in our DFT code, on PBE0-D3(BJ) structures, for the single steps that a search with the learned potential OrbMol-v2 found likeliest. Saddles have transition-state theory's rates, and bonds that break without one a ceiling, from rejoining at every collision. The rates are for 10 Pa of the vapour in 100 Pa of N2, and are forward ones alone, so less is lost where the products rejoin. Surfaces, chains and routes of several steps aren't counted, and can be far faster. Against 5 measured rates of silanes' and aluminium alkyls' eliminations at high pressure, the rates were off by a mean factor of 18.1 in ωB97M-V, 19.8 in PBE0-D3(BJ) and 86.0 in r²SCAN-D4. As free-energy barriers, in ωB97M-V, 8 differences between them of over 0.2 eV (0.68 on average) were 29% off, and 100% had the right sign. So ωB97M-V missed our pass mark (tenfold, with differences under 50% off and 85% right in sign). No transition metal's rate was checked, nor the slowing at low pressure. These rates aren't in the simulation.", "Ru(CO)5": {"fastest_at_400_°C": "Ru(CO)5 → Ru(CO)4 + CO", "log10 of a ceiling on the calculated channels' forward rate per second at 200, 300 and 400 °C": {"ωB97M-V": [3.6, 5.0, 5.8], "PBE0-D3(BJ)": [2.6, 4.4, 5.4], "r²SCAN-D4": [2.2, 4.2, 5.2], "ωB97M(2)": [2.8, 4.5, 5.4], "CCSD(T)": [3.7, 5.1, 5.8]}}, "HCHO": {"fastest_at_400_°C": "HCHO → CO + H2", "log10 of the calculated channels' forward rate per second at 200, 300 and 400 °C": {"ωB97M-V": [-27.2, -20.6, -16.0], "PBE0-D3(BJ)": [-26.6, -20.1, -15.5], "r²SCAN-D4": [-25.1, -18.9, -14.5], "ωB97M(2)": [-28.1, -21.3, -16.5], "CCSD(T)": [-27.1, -20.5, -15.9]}}}}, "simulated_growth": {"about": "Simulated every 25 °C. Growth is the metal's atoms a nm² in the last cycle, and counts from 0.15. It's unlimited, as in chemical vapour deposition, if it's over 30 or if a dose of the precursor by itself still deposits over a quarter as much after 200 to 1,900 s of it, on the shared steps, which lack any traps or routes that this cycle's add. That deposit may then still be changing, by tenfold or more. What one reactant deposits otherwise is named at about that share, and etching is a net loss of the metal. Such rates assume an endless supply of gas. Self-limited growth needn't be saturated, since the cycle may clear the residues that stop a reactant by itself. A window is where growth is self-limited, the metal's share of the deposit is within 9 at.% of the film's, the precursor doesn't go on depositing with its residues, and no foreign solid is named. One is named only if it's favoured at the end of every dose (in unlimited growth, of the precursor's), among the elements and the incomplete set of compounds, nearly all binary, that were calculated. The face also has to hold over one atom a nm² of each of its foreign elements, even if only in whole ligands, so a solid may be favoured within a window too. Of several, the one that gains most for each of its atoms is named, though another may be more stable. All four functionals put every checked deposition from a halide, a carbonyl or RuO4 too far uphill, by about half of its enthalpy's mean size, so a lack of growth, or etching, may be false even where they agree.", "doubt": "The precursor's carbon has no sink in the model's main runs, so any that stays shuts the face, and limits the growth by assumption. A lack of deposition by the precursor alone, or a window's upper end, is therefore no sign that it's stable. In the other limit, if its carbon can also become graphite with no barrier, which may be too easy, the precursor alone first goes on depositing at 75 °C in rev-vdW-DF2. Only bare C atoms and chains become graphite, so any other fragments can jam the face, and delay that by over 100 K.", "rev-vdW-DF2": {"outcomes": {"50 °C": "no growth of Ru", "75 to 650 °C": "unlimited growth, with solid C favoured"}, "°C": [100, 150, 200, 250, 300, 350, 400], "Ru in a cycle": [3.2, 56, 1300, 190, 1100, 9200, 130000], "Ru from the precursor alone, with no sink for its carbon": [3.2, 57, 1500, 20000, 130000, 140000, 130000], "Ru from the precursor alone, if its residues can form solids, and its carbon graphite, with no barrier": [3.2, 57, 1500, 20000, 130000, 140000, 130000], "still_changing_in_the_last_cycle": "225 °C", "C left in broken ligands by its first dose": [0, 0, 0, 0, 0, 0, 0], "at_50_°C_where_the_cycles_give_no_growth": {"left_on_each_nm2": {"CO*": 12, "H*": 9.5}, "most_limiting_step": "CO* → CO(g), in the dose and purge of HCHO. Its barrier on the bare face is 2.03 eV. Made ten times faster both ways, it raises the growth a few cycles later from 9.9e-06 to 0.13, the most of 9 tried that pile up no residue. Over the last 20 of 200 more cycles the mean growth is 0.13 with that haste, and 9.9e-06 without."}}, "r²SCAN+rVV10": {"outcomes": {"50 to 75 °C": "no growth of Ru", "100 °C": "no growth of Ru, with solid C favoured", "125 to 650 °C": "unlimited growth, with solid C favoured"}, "°C": [100, 150, 200, 250, 300, 350, 400], "Ru in a cycle": [0.064, 5.1, 94, 1700, 17000, 100000, 130000], "Ru from the precursor alone, with no sink for its carbon": [0.066, 5.2, 100, 2000, 22000, 130000, 130000], "Ru from the precursor alone, if its residues can form solids, and its carbon graphite, with no barrier": [0.066, 5.2, 100, 2000, 22000, 130000, 130000], "C left in broken ligands by its first dose": [0, 0, 0, 0, 0, 0, 0.009], "at_100_°C_where_the_cycles_give_no_growth": {"left_on_each_nm2": {"CO*": 12, "H*": 9.8}, "most_limiting_step": "CO* → CO(g), in the dose and purge of HCHO. Its barrier on the bare face is 2.22 eV. Made ten times faster both ways, it raises the growth a few cycles later from 0.064 to 0.27, the most of 7 tried that pile up no residue. Over the last 20 of 200 more cycles the mean growth is 0.27 with that haste, and 0.064 without."}}, "optB88-vdW": {"outcomes": {"50 °C": "no growth of Ru, with solid C favoured", "75 to 650 °C": "unlimited growth, with solid C favoured"}, "°C": [100, 150, 200, 250, 300, 350, 400], "Ru in a cycle": [5.5, 200, 3000, 9800, 25000, 140000, 130000], "Ru from the precursor alone, with no sink for its carbon": [5.5, 210, 4700, 50000, 140000, 140000, 130000], "Ru from the precursor alone, if its residues can form solids, and its carbon graphite, with no barrier": [5.5, 210, 4700, 50000, 140000, 140000, 130000], "still_changing_in_the_last_cycle": "200 °C", "C left in broken ligands by its first dose": [0, 0, 0, 0, 0, 0, 0], "at_50_°C_where_the_cycles_give_no_growth": {"left_on_each_nm2": {"CO*": 12, "H*": 3.9}, "most_limiting_step": "CO* → CO(g), in the dose and purge of HCHO. Its barrier on the bare face is 1.99 eV. Made ten times faster both ways, it raises the growth a few cycles later from 0.019 to 0.62, the most of 7 tried that pile up no residue. Over the last 20 of 200 more cycles the mean growth is 0.62 with that haste, and 0.019 without."}}, "RPBE": {"outcomes": {"50 °C": "unlimited growth", "75 to 650 °C": "unlimited growth, with solid C favoured"}, "°C": [100, 150, 200, 250, 300, 350, 400], "Ru in a cycle": [770, 15000, 130000, 150000, 140000, 140000, 130000], "Ru from the precursor alone, with no sink for its carbon": [770, 15000, 130000, 150000, 140000, 140000, 130000], "Ru from the precursor alone, if its residues can form solids, and its carbon graphite, with no barrier": [770, 15000, 130000, 150000, 140000, 140000, 130000], "C left in broken ligands by its first dose": [0, 0, 0, 0, 0, 0, 0]}, "rev-vdW-DF2, if every adsorbate crowds every other": {"50 °C": "no growth of Ru", "75 to 100 °C": "unlimited growth", "125 to 650 °C": "unlimited growth, with solid C favoured"}}, "one_simulated_cycle": {"about": "Cycle 100 of rev-vdW-DF2's simulation at 75 °C, on each nm². Only the largest amounts are given.", "doses": [{"dose": "Ru(CO)5", "gases_given_off_less_taken_up": {"CO(g)": 11, "Ru(CO)5(g)": -2.7, "H2(g)": 0.67}, "left_after_its_purge": {"H*": 4.0, "CO*": 3.0, "Ru(CO)5*": 2.1, "Ru(CO)4*": 0.13}}, {"dose": "HCHO", "gases_given_off_less_taken_up": {"HCHO(g)": -730, "H2(g)": 730, "CO(g)": 720, "Ru(CO)5(g)": 2.2}, "left_after_its_purge": {"CO*": 12, "H*": 5.3}}]}, "simulated_window_up_to_400_°C": {"rev-vdW-DF2": "none", "r²SCAN+rVV10": "none", "optB88-vdW": "none", "RPBE": "none", "agreement": "No functional has one.", "rev-vdW-DF2, if every adsorbate crowds every other": "none"}}